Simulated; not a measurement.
{"formula": "NaGaH3BP2O10", "space_group": "C2/c", "property": "infrared spectrum", "method": {"name": "r²SCAN, from the harmonic vibrations at Γ and the Born charges", "program": "dft", "known_error": "In our tests of r²SCAN on 200 measured infrared and Raman lines of 41 crystals, half of the frequencies were within 1.6% and nine in ten within 7%, soft ones worst, but no intensity was compared with a measurement."}, "notes": ["By symmetry, the optical modes are 23Ag + 25Bg, seen in Raman spectra alone; and 28Au + 29Bu, seen in infrared spectra alone.", "Only a few kinds of bond are examined in naming a mode's motion, so it may also stretch others.", "The lines are at their harmonic, transverse frequencies, and a negative one is imaginary. Stability away from Γ wasn't calculated. Intensities are areas, averaged over directions and for a mole of the formula as it's written. A relative one has the largest as 100, and is null where symmetry forbids the line. Brackets give the direction of the field that is absorbed. Only the main shares of the kinetic energy are given.", "The remaining notes are on the crystal's structure and ground state.", "The gap in r²SCAN is typically 20 to 30% too narrow, by our tests."], "caution": "Some of these results are doubtful; see the notes after them.", "values": {"infrared_active_lines": 57, "strongest_line_cm-1": null, "as_calculated_for_the_unstable_structure": {"strongest_line_cm-1": null, "its_intensity_km_per_mol": null, "total_intensity_km_per_mol": 19960, "highest_polar_longitudinal_frequency_cm-1": 3569, "lines": [{"frequency_cm-1": -563, "symmetry": "Bu (⊥ b)", "relative_intensity": 100, "raman_active": false, "kinetic_energy": "H 63%, P 20%"}, {"frequency_cm-1": -490, "symmetry": "Au (∥ b)", "relative_intensity": 56, "raman_active": false, "kinetic_energy": "H 61%, P 20%"}, {"frequency_cm-1": 118, "symmetry": "Bg", "relative_intensity": null, "raman_active": true, "kinetic_energy": "O 51%, Na 28%, P 16%"}, {"frequency_cm-1": 122, "symmetry": "Bu (⊥ b)", "relative_intensity": 0, "raman_active": false, "kinetic_energy": "O 41%, Na 36%"}, {"frequency_cm-1": 130, "symmetry": "Au (∥ b)", "relative_intensity": 0, "raman_active": false, "kinetic_energy": "Ga 48%, O 39%"}, {"frequency_cm-1": 135, "symmetry": "Ag", "relative_intensity": null, "raman_active": true, "kinetic_energy": "Na 72%, O 19%"}, {"frequency_cm-1": 140, "symmetry": "Bg", "relative_intensity": null, "raman_active": true, "kinetic_energy": "Na 71%, O 26%"}, {"frequency_cm-1": 141, "symmetry": "Bu (⊥ b)", "relative_intensity": 0, "raman_active": false, "kinetic_energy": "O 45%, Na 41%"}, {"frequency_cm-1": 143, "symmetry": "Au (∥ b)", "relative_intensity": 0, "raman_active": false, "kinetic_energy": "O 46%, Na 37%"}, {"frequency_cm-1": 148, "symmetry": "Bu (⊥ b)", "relative_intensity": 0, "raman_active": false, "kinetic_energy": "O 71%, Na 21%"}, {"frequency_cm-1": 150, "symmetry": "Bg", "relative_intensity": null, "raman_active": true, "kinetic_energy": "O 61%, Na 32%"}, {"frequency_cm-1": 155, "symmetry": "Au (∥ b)", "relative_intensity": 0, "raman_active": false, "kinetic_energy": "Na 41%, O 37%, Ga 16%"}, {"frequency_cm-1": 166, "symmetry": "Ag", "relative_intensity": null, "raman_active": true, "kinetic_energy": "O 57%, Na 23%, P 17%"}, {"frequency_cm-1": 171, "symmetry": "Bu (⊥ b)", "relative_intensity": 2, "raman_active": false, "kinetic_energy": "Na 38%, Ga 30%, O 28%"}, {"frequency_cm-1": 176, "symmetry": "Bg", "relative_intensity": null, "raman_active": true, "kinetic_energy": "Na 50%, O 42%"}, {"frequency_cm-1": 179, "symmetry": "Ag", "relative_intensity": null, "raman_active": true, "kinetic_energy": "O 88%"}, {"frequency_cm-1": 182, "symmetry": "Bu (⊥ b)", "relative_intensity": 0, "raman_active": false, "kinetic_energy": "O 43%, Na 33%, P 17%"}, {"frequency_cm-1": 189, "symmetry": "Au (∥ b)", "relative_intensity": 2, "raman_active": false, "kinetic_energy": "O 68%, Ga 19%"}, {"frequency_cm-1": 189, "symmetry": "Bg", "relative_intensity": null, "raman_active": true, "kinetic_energy": "O 77%"}, {"frequency_cm-1": 197, "symmetry": "Ag", "relative_intensity": null, "raman_active": true, "kinetic_energy": "O 78%, P 17%"}, {"frequency_cm-1": 201, "symmetry": "Bg", "relative_intensity": null, "raman_active": true, "kinetic_energy": "O 69%, P 17%"}, {"frequency_cm-1": 204, "symmetry": "Au (∥ b)", "relative_intensity": 0, "raman_active": false, "kinetic_energy": "O 71%"}, {"frequency_cm-1": 207, "symmetry": "Bu (⊥ b)", "relative_intensity": 1, "raman_active": false, "kinetic_energy": "O 65%, Ga 19%"}, {"frequency_cm-1": 221, "symmetry": "Au (∥ b)", "relative_intensity": 4, "raman_active": false, "kinetic_energy": "O 47%, Ga 45%"}, {"frequency_cm-1": 224, "symmetry": "Bu (⊥ b)", "relative_intensity": 7, "raman_active": false, "kinetic_energy": "Ga 55%, O 35%"}, {"frequency_cm-1": 234, "symmetry": "Bg", "relative_intensity": null, "raman_active": true, "kinetic_energy": "O 83%"}, {"frequency_cm-1": 247, "symmetry": "Bu (⊥ b)", "relative_intensity": 2, "raman_active": false, "kinetic_energy": "O 66%, Ga 27%"}, {"frequency_cm-1": 249, "symmetry": "Ag", "relative_intensity": null, "raman_active": true, "kinetic_energy": "O 91%"}, {"frequency_cm-1": 258, "symmetry": "Au (∥ b)", "relative_intensity": 0, "raman_active": false, "kinetic_energy": "O 49%, Ga 37%"}, {"frequency_cm-1": 274, "symmetry": "Bu (⊥ b)", "relative_intensity": 3, "raman_active": false, "kinetic_energy": "Ga 54%, O 33%"}, {"frequency_cm-1": 296, "symmetry": "Au (∥ b)", "relative_intensity": 1, "raman_active": false, "kinetic_energy": "O 57%, Ga 29%"}, {"frequency_cm-1": 300, "symmetry": "Ag", "relative_intensity": null, "raman_active": true, "kinetic_energy": "O 84%"}, {"frequency_cm-1": 315, "symmetry": "Bg", "relative_intensity": null, "raman_active": true, "kinetic_energy": "O 84%"}, {"frequency_cm-1": 319, "symmetry": "Ag", "relative_intensity": null, "raman_active": true, "kinetic_energy": "O 80%, P 18%"}, {"frequency_cm-1": 341, "symmetry": "Bg", "relative_intensity": null, "raman_active": true, "kinetic_energy": "O 82%"}, {"frequency_cm-1": 351, "symmetry": "Bu (⊥ b)", "relative_intensity": 0, "raman_active": false, "kinetic_energy": "O 86%"}, {"frequency_cm-1": 351, "symmetry": "Au (∥ b)", "relative_intensity": 0, "raman_active": false, "kinetic_energy": "O 71%"}, {"frequency_cm-1": 364, "symmetry": "Ag", "relative_intensity": null, "raman_active": true, "kinetic_energy": "O 95%"}, {"frequency_cm-1": 395, "symmetry": "Au (∥ b)", "relative_intensity": 2, "raman_active": false, "kinetic_energy": "O 76%, Ga 21%"}, {"frequency_cm-1": 405, "symmetry": "Bg", "relative_intensity": null, "raman_active": true, "kinetic_energy": "O 96%"}, {"frequency_cm-1": 406, "symmetry": "Bu (⊥ b)", "relative_intensity": 0, "raman_active": false, "kinetic_energy": "O 84%"}, {"frequency_cm-1": 408, "symmetry": "Au (∥ b)", "relative_intensity": 0, "raman_active": false, "kinetic_energy": "O 88%"}, {"frequency_cm-1": 410, "symmetry": "Bu (⊥ b)", "relative_intensity": 2, "raman_active": false, "kinetic_energy": "O 88%"}, {"frequency_cm-1": 422, "symmetry": "Ag", "relative_intensity": null, "raman_active": true, "kinetic_energy": "O 84%"}, {"frequency_cm-1": 453, "symmetry": "Au (∥ b)", "relative_intensity": 0, "raman_active": false, "kinetic_energy": "O 81%"}, {"frequency_cm-1": 472, "symmetry": "Bg", "relative_intensity": null, "raman_active": true, "kinetic_energy": "O 73%, P 25%"}, {"frequency_cm-1": 476, "symmetry": "Ag", "relative_intensity": null, "raman_active": true, "kinetic_energy": "O 80%"}, {"frequency_cm-1": 485, "symmetry": "Au (∥ b)", "relative_intensity": 1, "raman_active": false, "kinetic_energy": "O 78%"}, {"frequency_cm-1": 488, "symmetry": "Bu (⊥ b)", "relative_intensity": 0, "raman_active": false, "kinetic_energy": "O 61%, P 26%"}, {"frequency_cm-1": 491, "symmetry": "Ag", "relative_intensity": null, "raman_active": true, "kinetic_energy": "O 68%, P 17%"}, {"frequency_cm-1": 496, "symmetry": "Bg", "relative_intensity": null, "raman_active": true, "kinetic_energy": "O 84%"}, {"frequency_cm-1": 520, "symmetry": "Au (∥ b)", "relative_intensity": 5, "raman_active": false, "kinetic_energy": "O 40%, H 40%, P 18%"}, {"frequency_cm-1": 521, "symmetry": "Bu (⊥ b)", "relative_intensity": 3, "raman_active": false, "kinetic_energy": "H 47%, O 47%"}, {"frequency_cm-1": 538, "symmetry": "Bg", "relative_intensity": null, "raman_active": true, "kinetic_energy": "O 82%"}, {"frequency_cm-1": 548, "symmetry": "Bu (⊥ b)", "relative_intensity": 0, "raman_active": false, "kinetic_energy": "O 77%"}, {"frequency_cm-1": 554, "symmetry": "Ag", "relative_intensity": null, "raman_active": true, "kinetic_energy": "O 77%"}, {"frequency_cm-1": 565, "symmetry": "Au (∥ b)", "relative_intensity": 0, "raman_active": false, "kinetic_energy": "O 79%"}, {"frequency_cm-1": 590, "symmetry": "Bg", "relative_intensity": null, "raman_active": true, "kinetic_energy": "O 50%, H 45%"}, {"frequency_cm-1": 597, "symmetry": "Bu (⊥ b)", "relative_intensity": 24, "raman_active": false, "kinetic_energy": "O 67%, H 16%"}, {"frequency_cm-1": 603, "symmetry": "Ag", "relative_intensity": null, "raman_active": true, "kinetic_energy": "O 76%"}, {"frequency_cm-1": 606, "symmetry": "Bg", "relative_intensity": null, "raman_active": true, "kinetic_energy": "O 67%, H 17%"}, {"frequency_cm-1": 611, "symmetry": "Ag", "relative_intensity": null, "raman_active": true, "kinetic_energy": "H 54%, O 36%"}, {"frequency_cm-1": 613, "symmetry": "Bu (⊥ b)", "relative_intensity": 3, "raman_active": false, "kinetic_energy": "O 71%, H 22%"}, {"frequency_cm-1": 620, "symmetry": "Au (∥ b)", "relative_intensity": 0, "raman_active": false, "kinetic_energy": "O 70%, P 16%"}, {"frequency_cm-1": 652, "symmetry": "Au (∥ b)", "relative_intensity": 9, "raman_active": false, "kinetic_energy": "O 54%, H 38%"}, {"frequency_cm-1": 656, "symmetry": "Bg", "relative_intensity": null, "raman_active": true, "kinetic_energy": "O 60%, H 31%"}, {"frequency_cm-1": 656, "symmetry": "Bu (⊥ b)", "relative_intensity": 5, "raman_active": false, "kinetic_energy": "O 75%"}, {"frequency_cm-1": 660, "symmetry": "Bg", "relative_intensity": null, "raman_active": true, "kinetic_energy": "O 78%"}, {"frequency_cm-1": 671, "symmetry": "Ag", "relative_intensity": null, "raman_active": true, "kinetic_energy": "O 80%"}, {"frequency_cm-1": 734, "symmetry": "Au (∥ b)", "relative_intensity": 6, "raman_active": false, "kinetic_energy": "O 75%"}, {"frequency_cm-1": 741, "symmetry": "Ag", "relative_intensity": null, "raman_active": true, "kinetic_energy": "O 75%, P 18%"}, {"frequency_cm-1": 879, "symmetry": "Bu (⊥ b)", "relative_intensity": 0, "raman_active": false, "kinetic_energy": "B 38%, O 38%"}, {"frequency_cm-1": 893, "symmetry": "Bg", "relative_intensity": null, "raman_active": true, "kinetic_energy": "O 40%, B 40%"}, {"frequency_cm-1": 942, "symmetry": "Au (∥ b)", "relative_intensity": 8, "raman_active": false, "kinetic_energy": "O 64%, B 32%"}, {"frequency_cm-1": 942, "symmetry": "Ag", "relative_intensity": null, "raman_active": true, "kinetic_energy": "O 53%, B 46%"}, {"frequency_cm-1": 958, "symmetry": "Bu (⊥ b)", "relative_intensity": 19, "raman_active": false, "kinetic_energy": "B 71%, O 24%"}, {"frequency_cm-1": 963, "symmetry": "Bg", "relative_intensity": null, "raman_active": true, "kinetic_energy": "B 61%, O 33%"}, {"frequency_cm-1": 1011, "symmetry": "Bu (⊥ b)", "relative_intensity": 22, "raman_active": false, "kinetic_energy": "O 62%, P 26%"}, {"frequency_cm-1": 1012, "symmetry": "Bg", "relative_intensity": null, "raman_active": true, "kinetic_energy": "O 67%, P 29%"}, {"frequency_cm-1": 1030, "symmetry": "Ag", "relative_intensity": null, "raman_active": true, "kinetic_energy": "O 65%, P 18%, B 17%"}, {"frequency_cm-1": 1039, "symmetry": "Bu (⊥ b)", "relative_intensity": 35, "raman_active": false, "kinetic_energy": "O 65%, B 22%"}, {"frequency_cm-1": 1039, "symmetry": "Au (∥ b)", "relative_intensity": 16, "raman_active": false, "kinetic_energy": "O 48%, B 37%"}, {"frequency_cm-1": 1046, "symmetry": "Bg", "relative_intensity": null, "raman_active": true, "kinetic_energy": "O 66%, B 19%"}, {"frequency_cm-1": 1056, "symmetry": "Ag", "relative_intensity": null, "raman_active": true, "kinetic_energy": "O 59%, P 41%"}, {"frequency_cm-1": 1099, "symmetry": "Bu (⊥ b)", "relative_intensity": 28, "raman_active": false, "kinetic_energy": "O 56%, P 42%"}, {"frequency_cm-1": 1100, "symmetry": "Au (∥ b)", "relative_intensity": 9, "raman_active": false, "kinetic_energy": "O 61%, P 32%"}, {"frequency_cm-1": 1109, "symmetry": "Bg", "relative_intensity": null, "raman_active": true, "kinetic_energy": "O 59%, P 35%"}, {"frequency_cm-1": 1110, "symmetry": "Ag", "relative_intensity": null, "raman_active": true, "kinetic_energy": "O 76%, P 16%"}, {"frequency_cm-1": 1120, "symmetry": "Au (∥ b)", "relative_intensity": 0, "raman_active": false, "kinetic_energy": "O 61%, P 24%"}, {"frequency_cm-1": 1144, "symmetry": "Ag", "relative_intensity": null, "raman_active": true, "kinetic_energy": "O 63%, P 33%"}, {"frequency_cm-1": 1162, "symmetry": "Au (∥ b)", "relative_intensity": 8, "raman_active": false, "kinetic_energy": "H 73%, O 19%"}, {"frequency_cm-1": 1163, "symmetry": "Bu (⊥ b)", "relative_intensity": 2, "raman_active": false, "kinetic_energy": "H 88%"}, {"frequency_cm-1": 1185, "symmetry": "Bg", "relative_intensity": null, "raman_active": true, "kinetic_energy": "O 52%, P 35%"}, {"frequency_cm-1": 1214, "symmetry": "Bu (⊥ b)", "relative_intensity": 22, "raman_active": false, "kinetic_energy": "H 36%, O 34%, P 29%"}, {"frequency_cm-1": 1214, "symmetry": "Au (∥ b)", "relative_intensity": 0, "raman_active": false, "kinetic_energy": "O 36%, H 36%, P 28%"}, {"frequency_cm-1": 1233, "symmetry": "Ag", "relative_intensity": null, "raman_active": true, "kinetic_energy": "H 86%"}, {"frequency_cm-1": 1245, "symmetry": "Au (∥ b)", "relative_intensity": 0, "raman_active": false, "kinetic_energy": "H 86%"}, {"frequency_cm-1": 1289, "symmetry": "Bg", "relative_intensity": null, "raman_active": true, "kinetic_energy": "H 69%, B 15%"}, {"frequency_cm-1": 1299, "symmetry": "Bu (⊥ b)", "relative_intensity": 17, "raman_active": false, "kinetic_energy": "H 69%, B 16%"}, {"frequency_cm-1": 1518, "symmetry": "Bu (⊥ b)", "relative_intensity": 2, "raman_active": false, "kinetic_energy": "H 95%"}, {"frequency_cm-1": 1522, "symmetry": "Au (∥ b)", "relative_intensity": 2, "raman_active": false, "kinetic_energy": "H 95%"}, {"frequency_cm-1": 3547, "symmetry": "Bu (⊥ b)", "relative_intensity": 31, "raman_active": false, "kinetic_energy": "H 94%", "motion": "stretches O–H"}, {"frequency_cm-1": 3550, "symmetry": "Bg", "relative_intensity": null, "raman_active": true, "kinetic_energy": "H 94%", "motion": "stretches O–H"}, {"frequency_cm-1": 3554, "symmetry": "Au (∥ b)", "relative_intensity": 10, "raman_active": false, "kinetic_energy": "H 94%", "motion": "stretches O–H"}, {"frequency_cm-1": 3555, "symmetry": "Ag", "relative_intensity": null, "raman_active": true, "kinetic_energy": "H 94%", "motion": "stretches O–H"}]}}, "structure": {"cell": {"a": 10.395, "b": 8.114, "c": 9.074, "beta": 116.5}, "sites": [["Na", "4e", 0, 0.1351, 0.25], ["Ga", "4c", 0.25, 0.25, 0], ["H", "4d", 0.25, 0.25, 0.5], ["H", "8f", -0.0099, 0.3181, 0.9272], ["B", "4e", 0, 0.5298, 0.25], ["P", "8f", 0.2224, 0.0666, 0.6778], ["O", "8f", 0.0621, 0.3703, 0.9013], ["O", "8f", 0.1108, 0.4205, 0.2484], ["O", "8f", 0.1619, 0.1995, 0.5413], ["O", "8f", 0.1719, 0.1064, 0.11], ["O", "8f", 0.1743, 0.0983, 0.8105]], "relaxed_in": "r²SCAN", "starting_structure": "a measured one from the Crystallography Open Database"}, "ground_state": {"method": "r²SCAN", "program": "dft", "energy_above_hull_meV_per_atom": 0, "magnetic_order": "none"}, "notes_on_the_results": {"notes": ["The mode at 563i cm⁻¹ would give the strongest line if its frequency were real. No line or strength counts as a value, since the structure is unstable.", "The Born charges, as means over directions and each element's atoms, are 1.16 for Na, 3.32 for Ga, 0.74 for H, 2.55 for B, 3.52 for P and −1.63 for O. A line's dipole needn't follow from the mean Born charges, since their principal values run from 0.21 to 2.64 for H and from −2.84 to −0.94 for O.", "An imaginary frequency means that in r²SCAN the crystal would distort along that vibration. Moving the atoms along the vibration at 563i cm⁻¹ would lower the space group to Cc.", "A proton lies in a short hydrogen bond, which harmonic vibrations describe poorly.", "The remaining notes are on the crystal's structure and ground state.", "Learned potentials relaxed some other structures of this formula and put them higher, and DFT didn't calculate them, so one may still be lower."]}, "run_times": {"this_property": ["r²SCAN DFPT Γ-point phonons, permittivity and Born charges with their ground state (36 atoms, 32 k-points, further k-points of its own for the field's response): 52 s on 16 vCPUs (AMD EPYC)."]}}